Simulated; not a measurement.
{"formula": "Hg2Br3F", "space_group": "C2/m", "property": "band gap", "method": {"name": "HSE06, without phonons or spin–orbit coupling, but for the values that name the coupling", "program": "dft", "known_error": "In our tests on 150 semiconductors to which it gave 1 to 4 eV, HSE06 missed the measured gap by 0.3 eV on average, and was up to about 1 eV too narrow in ionic ones."}, "notes": ["HSE06's band edges were sought on its k-mesh, at points where the ground state's bands lie at or near their edges, and where its own levels pointed to a narrower gap. So a place that symmetry doesn't fix is usually taken from those bands, and is only rough.", "The change that spin–orbit coupling makes to the gap is from HSE06 made self-consistent with it.", "In our tests on 16 gaps under 4 eV, HSE06 with the coupling was 0.2 eV narrower than measured on average, and it can be 1 eV narrower in an ionic crystal.", "Coordinates of k are in the reciprocal axes of the conventional cell."], "structure": {"cell": {"a": 15.659, "b": 4.231, "c": 12.72, "beta": 122.65}, "sites": [["Hg", "4i", 0.2142, 0, 0.3564], ["Hg", "4i", 0.2598, 0, 0.871], ["Br", "4i", 0.1186, 0, 0.9054], ["Br", "4i", 0.1286, 0, 0.4759], ["Br", "4i", 0.4011, 0, 0.8315], ["F", "4i", 0.292, 0, 0.2617]], "relaxed_in": "r²SCAN+rVV10", "starting_structure": "a calculated one from the Alexandria database"}, "values": {"band_gap_eV": 3.25, "gap_type": "indirect", "valence_top_at": "near k = (1, 0.17, 0)", "conduction_bottom_at": "Γ", "least_direct_gap_eV": 3.47, "least_direct_gap_at": "Γ", "band_gap_with_spin_orbit_eV": 3.19, "least_direct_gap_with_spin_orbit_eV": 3.38}, "ground_state": {"method": "r²SCAN+rVV10", "program": "dft", "energy_above_hull_meV_per_atom": 31, "band_gap_eV": 2.48, "band_gap_with_spin_orbit_eV": 2.42, "magnetic_order": "none"}, "run_times": {"this_property": ["HSE06 single point with band energies, 2 runs (12 atoms): 12 s (16 k-points, bands at 1 k-point) and 25 s (36 k-points, bands at 5 k-points) on 16 vCPUs (AMD EPYC).", "HSE06+SOC single point with band energies (12 atoms, 16 k-points, bands at 1 k-point): 87 s on 32 vCPUs (Intel Xeon).", "Together these used 56 vCPU-minutes."]}}